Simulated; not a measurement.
{"material": "amorphous Zr₇₉B₁₃Si₈", "family": "amorphous metals", "design": {"base": "Zr", "second": "Si", "second_percent": 8, "third": "B", "third_percent": 13, "fourth": null, "fourth_percent": 0}, "nominal_atomic_percent": {"B": 13.0, "Si": 8.0, "Zr": 79.0}, "method": "One cell of this glass, which learned potentials quenched from the melt and DFT then relaxed. One cell's values scatter about the glass's. So fast a quench leaves more disorder than a real glass has, and the composition may really crystallise or unmix. VASP then calculated the cells in r²SCAN at one k-point, without spin. A cell counts as relaxed if no force is over 0.15 eV/Å. For the moduli, our DFT code relaxed the atoms of this cell further, to a tolerance of 0.01 eV/Å, in r²SCAN at one k-point, at VASP's volume and with spin treated as in VASP. Atoms moved by up to 1.93 Å, so the moduli are of a slightly different structure from the other values'. Our DFT code then relaxed the atoms again under each of six strains, at ±1%. A cell gives no moduli if an atom then moves by over 0.15 Å. One k-point is coarse for a metal, so a finer mesh could move the moduli either way. The moduli are Voigt's averages, an upper bound. Neighbours are counted within the mean of their solid-angle shells (but within 0.4 Å of the sum of their covalent radii for a pair of B or P with B, Si, P or Ge), and their means are over the atoms. The mean bond length averages each kind of bond's median. The formation energy is from the elements' crystals and molecules, whose runs had their own cutoff and k-meshes, with no correction.", "check_against_measurements": {"summary": "Against measurements on amorphous metals, this method's mean error, and its root-mean-square error in a change, were: density 3% high and 9% (31 cases); Young's modulus 9% low and 17% (58 cases, and 2 with no value). Over amorphous materials of all sorts, they were 1% high and 2% for 50 bond lengths, and 1% high and 13% for 53 coordination numbers. No formation energy or thermal conductivity was compared. Magnetisations were compared almost only for alloys rich in Fe, Co and Ni. The spins start parallel, so a dilute alloy can keep a moment here and really be no ferromagnet, as Co₄₅Y₅₅ did, with 0.12 T. Moduli for which DFT relaxed the atoms under strain, as here, weren't compared with measurements. In those that were, a learned potential proposed how the atoms shift, which relaxes them less fully, and so gives stiffer values. So this record's method is probably further below measured moduli, on average, than that comparison shows.", "properties": {"density": {"bar": "missed, with an error in a change of 9%, against a bar of 5.5% and 80% for predicting no change", "least_change_taken_as_resolved": "10%"}, "Young's modulus": {"bar": "unchecked", "least_change_taken_as_resolved": "22%"}}}, "atoms_in_the_cell": {"B": 14, "Si": 8, "Zr": 81}, "density_g_per_cm3": 6.185, "youngs_modulus_gpa": 89.7, "mean_coordination": 11.709, "mean_bond_length_angstrom": 3.055, "formation_energy_ev_per_atom": -0.176, "bulk_modulus_gpa": 102.758, "shear_modulus_gpa": 33.111, "failures": [], "structure_from_the_learned_potential": {"cubic_cell_side_angstrom": 12.793, "positions_angstrom": {"B": [[0.911, 2.561, 3.292], [2.399, 4.617, 8.086], [12.041, 9.273, 4.101], [6.986, 9.205, 11.962], [5.004, 7.063, 3.781], [5.543, 10.972, 1.989], [2.931, 5.241, 9.692], [9.96, 6.581, 3.741], [4.083, 7.073, 5.244], [7.992, 11.865, 8.73], [4.551, 5.406, 10.368], [5.846, 0.466, 11.846], [5.742, 1.693, 10.573], [7.457, 7.658, 12.509]], "Si": [[5.032, 2.301, 2.611], [7.915, 9.398, 5.551], [3.852, 3.77, 6.775], [11.885, 2.258, 8.146], [10.536, 9.012, 0.815], [11.76, 5.5, 9.989], [0.517, 2.242, 12.068], [8.056, 6.581, 8.593]], "Zr": [[6.826, 1.822, 4.781], [6.171, 7.532, 6.419], [2.789, 4.56, 12.028], [8.481, 4.496, 4.478], [2.571, 7.563, 3.448], [8.882, 12.049, 6.5], [9.318, 6.856, 6.107], [3.128, 1.124, 11.229], [8.074, 11.531, 11.231], [3.107, 10.191, 1.733], [5.178, 4.827, 4.689], [6.694, 4.261, 7.065], [1.295, 4.843, 2.768], [12.359, 4.724, 7.165], [5.268, 8.075, 1.083], [12.389, 4.865, 0.018], [2.091, 5.509, 5.734], [6.187, 7.617, 10.338], [0.988, 3.67, 9.834], [1.897, 7.207, 0.716], [7.667, 11.531, 3.743], [10.824, 7.586, 8.649], [9.71, 2.303, 6.262], [12.091, 7.111, 2.347], [4.71, 1.184, 6.838], [11.298, 4.507, 3.794], [2.741, 12.135, 8.896], [12.389, 7.313, 5.5], [2.347, 2.438, 1.353], [12.517, 2.064, 5.211], [6.961, 0.365, 1.359], [7.13, 3.946, 2.061], [5.845, 11.076, 6.63], [4.09, 9.421, 8.947], [12.269, 7.761, 11.618], [5.134, 9.42, 4.072], [1.236, 6.807, 8.751], [9.597, 4.297, 8.415], [4.632, 12.485, 3.891], [2.064, 10.27, 11.421], [4.244, 5.115, 1.964], [3.926, 0.092, 1.097], [10.073, 11.753, 1.554], [0.124, 0.373, 10.001], [0.913, 12.499, 0.292], [4.295, 6.207, 7.995], [6.097, 5.565, 12.436], [9.754, 3.601, 0.958], [10.878, 3.044, 10.878], [10.376, 10.763, 9.065], [2.979, 2.455, 4.496], [6.855, 4.314, 9.959], [7.293, 1.627, 8.316], [1.334, 10.123, 4.583], [9.462, 1.598, 3.331], [9.214, 5.756, 11.223], [9.24, 8.714, 11.235], [1.787, 2.083, 7.473], [9.818, 0.762, 9.184], [10.941, 9.678, 6.326], [0.024, 9.99, 1.904], [7.863, 9.455, 8.393], [3.338, 7.418, 11.047], [10.594, 0.584, 12.141], [12.211, 12.439, 7.088], [2.52, 12.073, 6.134], [2.859, 8.71, 6.471], [1.317, 0.134, 3.311], [11.365, 11.813, 4.19], [7.346, 7.236, 3.559], [5.68, 12.29, 9.524], [5.204, 2.757, 12.648], [4.202, 3.14, 9.337], [12.065, 1.971, 1.761], [9.154, 6.663, 1.342], [5.162, 10.746, 12.118], [0.661, 9.879, 8.622], [11.722, 10.685, 11.68], [7.723, 9.748, 1.287], [9.856, 9.042, 3.489], [7.925, 1.954, 11.607]]}}, "structure_relaxed_by_dft": {"cubic_cell_side_angstrom": 12.775, "positions_angstrom": {"B": [[0.988, 2.55, 3.267], [2.425, 4.581, 8.199], [12.047, 9.309, 4.088], [6.972, 9.113, 11.908], [4.861, 7.155, 3.755], [5.53, 10.919, 1.966], [3.042, 5.256, 9.774], [9.827, 6.573, 3.743], [4.022, 7.216, 5.262], [8.005, 11.888, 8.738], [4.661, 5.492, 10.444], [5.788, 0.369, 11.781], [5.677, 1.53, 10.486], [7.374, 7.584, 12.488]], "Si": [[4.94, 2.173, 2.471], [7.898, 9.422, 5.553], [3.905, 3.792, 6.835], [11.984, 2.179, 8.114], [10.421, 8.905, 0.81], [11.852, 5.377, 9.99], [0.37, 2.047, 12.074], [8.254, 6.716, 8.682]], "Zr": [[6.796, 1.786, 4.643], [6.086, 7.674, 6.535], [2.911, 4.862, 12.178], [8.385, 4.457, 4.58], [2.424, 7.669, 3.507], [8.909, 12.049, 6.49], [9.27, 6.982, 6.097], [3.145, 0.997, 11.136], [7.964, 11.471, 11.215], [3.108, 10.208, 1.748], [5.2, 5.009, 4.85], [6.723, 4.348, 7.122], [1.253, 4.856, 2.796], [12.471, 4.724, 7.249], [5.19, 7.968, 1.211], [12.419, 4.723, 0.04], [2.143, 5.493, 5.772], [6.184, 7.542, 10.245], [1.186, 3.574, 10.033], [1.898, 7.276, 0.769], [7.671, 11.506, 3.694], [11.026, 7.571, 8.588], [9.727, 2.218, 6.167], [11.953, 6.978, 2.204], [4.866, 1.289, 6.86], [11.093, 4.49, 3.637], [2.675, 12.1, 8.768], [12.316, 7.297, 5.361], [2.301, 2.487, 1.244], [12.574, 2.174, 5.217], [6.91, 0.312, 1.265], [7.098, 3.787, 2.067], [5.856, 11.149, 6.561], [4.114, 9.416, 8.861], [12.168, 7.648, 11.595], [5.068, 9.487, 4.108], [1.282, 6.724, 8.95], [9.713, 4.39, 8.281], [4.619, 12.483, 3.752], [2.108, 10.579, 11.451], [4.254, 5.095, 2.171], [3.738, 12.705, 0.919], [10.031, 11.702, 1.526], [0.113, 0.2, 10.009], [0.525, 12.429, 0.545], [4.25, 6.268, 8.023], [6.25, 5.437, 12.481], [9.686, 3.599, 0.843], [10.832, 2.988, 10.775], [10.399, 10.725, 9.113], [3.057, 2.532, 4.487], [7.02, 4.433, 9.902], [7.46, 1.681, 8.282], [1.332, 10.305, 4.58], [9.292, 1.625, 3.144], [9.351, 5.728, 11.198], [9.176, 8.625, 11.142], [1.907, 2.096, 7.532], [9.895, 0.717, 9.083], [11.01, 9.737, 6.313], [0.011, 9.778, 1.895], [7.843, 9.497, 8.375], [3.358, 7.563, 11.019], [10.425, 0.534, 12.12], [12.34, 12.351, 6.969], [2.76, 12.176, 6.046], [2.553, 8.62, 6.537], [1.381, 0.199, 3.334], [11.324, 11.838, 4.091], [7.26, 7.219, 3.563], [5.651, 12.233, 9.367], [5.102, 2.706, 12.562], [4.365, 3.232, 9.387], [11.988, 2.009, 1.832], [9.024, 6.57, 1.357], [5.152, 10.623, 12.022], [0.601, 9.862, 8.791], [11.711, 10.59, 11.77], [7.699, 9.687, 1.238], [9.82, 9.0, 3.503], [7.799, 1.968, 11.512]]}}, "run_times": ["tight r²SCAN relaxation in our DFT code, 6 runs (97 to 103 atoms): 31 to 131 s each on 16 vCPUs (AMD EPYC).", "r²SCAN relaxations in our DFT code at a strain of each sign, 24 runs (97 to 103 atoms): 48 to 119 s each on 16 vCPUs (AMD EPYC, Intel Xeon)."]}